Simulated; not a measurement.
{"formula": "YMgIn", "space_group": "P6_3/mmc", "property": "relaxed structure and formation energy", "method": {"name": "r²SCAN", "program": "dft", "known_error": "On alloys and other crystals with few anions or none in our tests, it missed measured formation enthalpies by 0.05 eV per atom and volumes by 1.5% on average. Its competing phases and elements may have used any of our builds. Put on one zero, their energies agreed within 0.13 meV per atom in nine of ten, but about one magnetic run in fifty ended in another state."}, "notes": ["A learned potential took the relaxation's first steps, and DFT finished it. No distortion of lower symmetry was looked for, except any that an order of spins or orbitals brings, so the crystal may be unstable against one.", "The hull is built from a list of measured and predicted phases of these elements, in the same method. Most of those were relaxed by a learned potential and then loosely by DFT, which in a few left the potential's cell as it was.", "In our tests the cohesive energies of 22 transition metals missed by 0.4 eV per atom on average, and a compound carries its elements' errors in proportion.", "The states at the Fermi level are averaged over about 0.1 eV.", "The formation energy is relative to hcp Y (ferromagnetic in r²SCAN, unlike the real metal; the moments lower that metal by about 40 meV per Y atom), hcp Mg and tetragonal In."], "structure": {"cell": {"a": 4.902, "c": 7.25}, "sites": [["Y", "2a", 0, 0, 0], ["Mg", "2c", "1/3", "2/3", 0.25], ["In", "2d", "1/3", "2/3", 0.75]], "relaxed_in": "r²SCAN", "before_relaxation": {"source": "a calculated one from the Alexandria database", "space_group": "P6_3/mmc", "cell": {"a": 4.938, "c": 7.19}, "sites": [["Y", "2a", 0, 0, 0], ["Mg", "2c", "1/3", "2/3", 0.25], ["In", "2d", "1/3", "2/3", 0.75]]}}, "values": {"formation_energy_eV_per_atom": -0.487, "energy_above_hull_meV_per_atom": 37, "cohesive_energy_eV_per_atom": 3.23, "band_gap_eV": 0.0, "states_at_fermi_level_per_eV_per_atom": 0.54, "unenhanced_sommerfeld_coefficient_mJ_per_K2_per_mol_of_atoms": 1.28, "density_g_per_cm3": 5.02, "volume_Å3_per_atom": 25.14, "magnetic_order": "none", "dimensions_of_bonding": 3, "is_polar": false, "nearest_neighbours_Å": {"Mg–In": 2.83, "Y–Mg": 3.36}, "neighbours": {"Y": "6 Mg at 3.36 Å, 6 In at 3.36 Å and 2 Y at 3.62 Å", "Mg": "5 In (3 at 2.83 and 2 at 3.62 Å) and 6 Y at 3.36 Å", "In": "5 Mg (3 at 2.83 and 2 at 3.62 Å) and 6 Y at 3.36 Å"}, "lowest_mixture_of_other_formulas": [{"formula": "YMg2In", "space_group": "P4/mmm", "share_of_atoms": 0.667, "formation_energy_eV_per_atom": -0.349, "structure_is_from": "Alexandria"}, {"formula": "YIn", "space_group": "Cmcm", "share_of_atoms": 0.333, "formation_energy_eV_per_atom": -0.621, "structure_is_by_analogy": true}], "energy_above_that_mixture_meV_per_atom": -48}, "notes_on_the_results": {"notes": ["The crystal lies 37 meV per atom above another structure of this formula, one from the Materials Project in space group P-62m. That structure has a formation energy of −0.524 eV per atom and 25.4 Å³ per atom, and is listed with 9 atoms in its primitive cell. On its own mesh of k-points, that structure's gap is zero in r²SCAN. The Materials Project or the COD lists a sample in that space group.", "The YIn in the mixture lies 17 meV per atom below a measured form, which is in space group Pm-3m (COD 1539397).", "No lower state came from starting with parallel or opposed spins."]}, "run_times": {"relaxation_and_ground_state": ["The learned potential PET-MAD, first guess at the structure, which DFT may not use (6 atoms): 13 s on 4 vCPUs (AMD EPYC).", "r²SCAN single point, 11 runs: from 4 s (6 atoms, 245 k-points, light settings) to 14 s (12 atoms, 147 k-points, spin-polarised, light settings) on 4 vCPUs (AMD EPYC), summing to 80 s.", "r²SCAN single point, 3 runs (12 atoms, spin-polarised, light settings): from 7 s (160 k-points) to 13 s (256 k-points) on 16 vCPUs (AMD EPYC), summing to 29 s.", "r²SCAN relaxation (6 atoms, 384 k-points, 4 steps): 8 s on 4 vCPUs (AMD EPYC).", "r²SCAN single point with band energies (6 atoms, 384 k-points, bands at 138 k-points): 12 s on 4 vCPUs (AMD EPYC).", "Together these used 15 vCPU-minutes."]}}